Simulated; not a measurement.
{"material": "La(001) on BaO-ended BaZrO₃(001) (cubic perovskite structure)", "family": "metal films on ceramics with which they would react", "design": {"metal": "La(001)", "substrate": "BaZrO3(001):BaO"}, "interface": "La(001) on BaO-ended BaZrO₃(001) (cubic perovskite structure)", "metal_structure": "fcc", "model": "A clean film on a clean face, at 0 K. It is strained to a common cell with at least six of its atoms to a layer, and never to a smaller one or a multiple of that, even where the two lattices match, so it usually meets the face at many different sites. The work of adhesion is the work to part them, or twice the metal's surface energy if that is less. The contact angle follows from it by the Young–Dupré equation.", "method": "r²SCAN+rVV10 with PAW at 450 eV, in the DFT code. The learned potential PET-MAD searched for the face's reconstruction and the film's placing, and DFT relaxed the lowest that it found, with the ceramic's lower half held and the film's outer layers rigid. There is no dipole correction. Each material's crystal and surface energy, and an insulator's band edges, were calculated once beforehand, and aren't among this design's timed runs.", "check_against_measurements": {"summary": "This method failed its check. On 45 pairs that would react, changes in the work of adhesion were 1.3 J/m² from those of liquid drops, mostly read at second hand, where 0.45 was allowed and predicting none gives 0.94. Under half of the large changes had the right sign. The drops' works were divided by 0.78, for temperature. A real drop lies on the products of its reaction, while this film lies on the unreacted crystal. The angle was not scored, and the height and any barrier are unchecked.", "properties": {}}, "warnings": ["To fit the cell, the film is strained by over 7% in one direction, far more than a thick film would hold. The work to part is that strained film's, while the metal's surface energy, which sets the contact angle and caps the work of adhesion, is the unstrained one.", "A barrier below about 1 eV may be no barrier at all, since r²SCAN's Fermi level stops near its own conduction edge, which lies up to 0.8 eV below HSE06's."], "caution": "Some of these results are doubtful; see the notes after them.", "work_of_adhesion_J_per_m2": 1.13, "work_to_part_J_per_m2": 1.13, "work_to_part_before_sides_relax_J_per_m2": 1.41, "work_to_part_by_PET_MAD_J_per_m2": 0.9, "given_back_as_sides_relax_J_per_m2": {"film": 0.22, "ceramic": 0.05}, "contact_angle_degrees": 70, "metal_surface_energy_J_per_m2": 0.84, "ceramic_surface_energy_mean_of_both_faces_J_per_m2": 1.36, "first_layer_above_highest_ceramic_atom_angstrom": 2.75, "first_layer_to_nearest_ceramic_atom": {"La–Ba": {"least_angstrom": 3.58, "mean_angstrom": 3.84, "film_atoms": 8, "film_atoms_near_the_least": 5, "near_means_within_angstrom": 0.35}, "La–O": {"least_angstrom": 2.38, "mean_angstrom": 2.98, "film_atoms": 8, "film_atoms_near_the_least": 6, "near_means_within_angstrom": 0.35}, "La–Zr": {"least_angstrom": 4.5, "mean_angstrom": 5.0, "film_atoms": 8, "film_atoms_near_the_least": 6, "near_means_within_angstrom": 0.35}}, "in_the_top_angstrom_of_a_cell_of_the_bare_face": "1 O and 1 Ba", "area_angstrom2": 105.5, "film_principal_strains": [0.0553, -0.0864], "angle_as_laid_between_film_shortest_in_plane_bond_and_face_shortest_repeat_degrees": 26.6, "k_mesh": [3, 2, 1], "electron_barrier_with_HSE06_edges_eV": 0.33, "ceramic_HSE06_gap_on_its_mesh_eV": 4.71, "barrier_range_over_the_middle_atoms_eV": 0.74, "barrier_definition": "The bulk's HSE06 conduction edge, lined up on the electrostatic potential at the slab's middle atoms, less the slab's r²SCAN+rVV10 Fermi level. The range is the span of those atoms' line-ups. That span is between single sites of a thin, relaxed slab, and isn't the mean's error. In 173 test designs the innermost atoms alone moved the mean by at most about 0.25 eV.", "bulk_HSE06_and_r2SCAN_edges_seconds_on_16_CPUs": 10, "structure_relaxed_by_PET_MAD": {"cell_angstrom": [[8.387, 0.0, 0.0], [0.0, 12.58, 0.0], [0.0, 0.0, 28.196]], "elements": ["Ba", "Ba", "Ba", "Ba", "Ba", "Ba", "O", "O", "O", "O", "O", "O", "Zr", "Zr", "Zr", "Zr", "Zr", "Zr", "O", "O", "O", "O", "O", "O", "O", "O", "O", "O", "O", "O", "Ba", "Ba", "Ba", "Ba", "Ba", "Ba", "O", "O", "O", "O", "O", "O", "Zr", "Zr", "Zr", "Zr", "Zr", "Zr", "O", "O", "O", "O", "O", "O", "O", "O", "O", "O", "O", "O", "La", "La", "La", "La", "La", "La", "La", "La", "La", "La", "La", "La", "La", "La", "La", "La", "La", "La", "La", "La", "La", "La", "La", "La", "La", "La", "La", "La", "La", "La", "La", "La"], "positions_angstrom": [[8.434, -0.013, 11.57], [8.369, 4.213, 11.493], [8.369, 8.379, 11.558], [4.163, 0.032, 11.567], [4.2, 4.184, 11.491], [4.201, 8.365, 11.47], [2.112, 10.416, 11.738], [2.124, 2.162, 11.747], [2.069, 6.289, 11.754], [6.285, 10.441, 11.758], [6.305, 2.132, 11.774], [6.276, 6.285, 11.755], [2.097, 10.479, 9.62], [2.095, 2.1, 9.619], [2.086, 6.292, 9.605], [6.29, 10.493, 9.622], [6.295, 2.085, 9.626], [6.287, 6.293, 9.606], [0.0, 10.479, 9.664], [0.004, 2.096, 9.656], [-0.007, 6.287, 9.65], [4.196, 10.482, 9.638], [4.199, 2.096, 9.655], [4.188, 6.284, 9.644], [2.099, 0.001, 9.684], [2.093, 4.199, 9.623], [2.093, 8.378, 9.626], [6.294, 0.0, 9.68], [6.292, 4.193, 9.644], [6.289, 8.383, 9.645], [0.0, 0.0, 7.491], [0.0, 4.193, 7.491], [0.0, 8.387, 7.491], [4.193, 0.0, 7.491], [4.193, 4.193, 7.491], [4.193, 8.387, 7.491], [2.097, 10.483, 7.491], [2.097, 2.097, 7.491], [2.097, 6.29, 7.491], [6.29, 10.483, 7.491], [6.29, 2.097, 7.491], [6.29, 6.29, 7.491], [2.097, 10.483, 5.516], [2.097, 2.097, 5.516], [2.097, 6.29, 5.516], [6.29, 10.483, 5.516], [6.29, 2.097, 5.516], [6.29, 6.29, 5.516], [8.386, 10.483, 5.502], [8.386, 2.097, 5.502], [8.386, 6.29, 5.502], [4.193, 10.483, 5.502], [4.193, 2.097, 5.502], [4.193, 6.29, 5.502], [2.096, -0.0, 5.5], [2.096, 4.193, 5.5], [2.096, 8.386, 5.5], [6.29, -0.0, 5.5], [6.29, 4.193, 5.5], [6.29, 8.386, 5.5], [10.444, 2.499, 14.162], [6.443, 2.192, 14.2], [12.257, 0.207, 15.828], [10.65, 10.11, 14.127], [10.51, 6.24, 14.14], [14.491, 6.205, 14.188], [8.751, 12.315, 15.596], [14.57, 10.403, 14.144], [12.956, 3.428, 16.892], [9.451, 2.06, 17.468], [6.448, -0.557, 17.541], [13.342, 8.131, 16.835], [10.949, 6.016, 17.232], [7.634, 5.099, 16.792], [11.094, 10.495, 17.588], [8.302, 8.463, 16.406], [10.129, 3.85, 20.081], [6.984, 2.278, 20.081], [12.226, 0.705, 20.081], [11.178, 8.568, 20.081], [8.033, 6.995, 20.081], [13.274, 5.423, 20.081], [9.081, 11.713, 20.081], [14.323, 10.14, 20.081], [12.75, 3.064, 22.696], [9.605, 1.491, 22.696], [6.46, -0.081, 22.696], [13.798, 7.781, 22.696], [10.654, 6.209, 22.696], [7.509, 4.636, 22.696], [11.702, 10.926, 22.696], [8.557, 9.354, 22.696]]}, "structure_relaxed_by_DFT": {"cell_angstrom": [[8.387, 0.0, 0.0], [0.0, 12.58, 0.0], [0.0, 0.0, 28.196]], "elements": ["Ba", "Ba", "Ba", "Ba", "Ba", "Ba", "O", "O", "O", "O", "O", "O", "Zr", "Zr", "Zr", "Zr", "Zr", "Zr", "O", "O", "O", "O", "O", "O", "O", "O", "O", "O", "O", "O", "Ba", "Ba", "Ba", "Ba", "Ba", "Ba", "O", "O", "O", "O", "O", "O", "Zr", "Zr", "Zr", "Zr", "Zr", "Zr", "O", "O", "O", "O", "O", "O", "O", "O", "O", "O", "O", "O", "La", "La", "La", "La", "La", "La", "La", "La", "La", "La", "La", "La", "La", "La", "La", "La", "La", "La", "La", "La", "La", "La", "La", "La", "La", "La", "La", "La", "La", "La", "La", "La"], "positions_angstrom": [[8.442, -0.068, 11.608], [8.384, 4.229, 11.489], [8.391, 8.41, 11.588], [4.149, 0.048, 11.601], [4.191, 4.159, 11.547], [4.198, 8.361, 11.46], [2.114, 10.414, 11.7], [2.113, 2.164, 11.705], [2.071, 6.291, 11.738], [6.287, 10.423, 11.734], [6.299, 2.156, 11.743], [6.298, 6.28, 11.752], [2.103, 10.479, 9.632], [2.093, 2.097, 9.632], [2.093, 6.289, 9.631], [6.291, 10.49, 9.645], [6.299, 2.086, 9.651], [6.293, 6.288, 9.623], [0.001, 10.466, 9.616], [0.001, 2.095, 9.609], [-0.003, 6.298, 9.617], [4.199, 10.485, 9.599], [4.199, 2.104, 9.611], [4.195, 6.277, 9.629], [2.097, -0.001, 9.64], [2.094, 4.2, 9.594], [2.106, 8.376, 9.591], [6.297, -0.002, 9.653], [6.297, 4.197, 9.608], [6.286, 8.378, 9.611], [0.0, 0.0, 7.491], [0.0, 4.193, 7.491], [0.0, 8.387, 7.491], [4.193, 0.0, 7.491], [4.193, 4.193, 7.491], [4.193, 8.387, 7.491], [2.097, 10.483, 7.491], [2.097, 2.097, 7.491], [2.097, 6.29, 7.491], [6.29, 10.483, 7.491], [6.29, 2.097, 7.491], [6.29, 6.29, 7.491], [2.097, 10.483, 5.516], [2.097, 2.097, 5.516], [2.097, 6.29, 5.516], [6.29, 10.483, 5.516], [6.29, 2.097, 5.516], [6.29, 6.29, 5.516], [8.386, 10.483, 5.502], [8.386, 2.097, 5.502], [8.386, 6.29, 5.502], [4.193, 10.483, 5.502], [4.193, 2.097, 5.502], [4.193, 6.29, 5.502], [2.096, -0.0, 5.5], [2.096, 4.193, 5.5], [2.096, 8.386, 5.5], [6.29, -0.0, 5.5], [6.29, 4.193, 5.5], [6.29, 8.386, 5.5], [10.252, 2.541, 14.104], [6.56, 2.214, 14.167], [12.287, 0.397, 15.647], [10.846, 10.031, 14.103], [10.542, 6.29, 14.158], [14.526, 6.246, 14.127], [8.749, 12.155, 15.581], [14.402, 10.356, 14.144], [12.763, 3.615, 16.736], [9.656, 1.944, 17.43], [6.327, -0.083, 17.55], [13.404, 7.996, 16.938], [10.669, 6.238, 17.467], [7.809, 4.802, 16.715], [11.299, 10.613, 17.456], [8.356, 8.763, 16.602], [10.072, 3.901, 19.958], [6.927, 2.328, 19.958], [12.168, 0.756, 19.958], [11.12, 8.618, 19.958], [7.975, 7.046, 19.958], [13.216, 5.474, 19.958], [9.023, 11.763, 19.958], [14.265, 10.191, 19.958], [12.692, 3.115, 22.573], [9.548, 1.542, 22.573], [6.402, -0.03, 22.573], [13.741, 7.832, 22.573], [10.596, 6.26, 22.573], [7.451, 4.687, 22.573], [11.644, 10.977, 22.573], [8.499, 9.405, 22.573]]}, "notes_on_the_results": {"warnings": ["The first layer's atoms have moved sideways against one another by 1.3 Å in rms, so that layer has turned or rearranged under the rest of the film, and the results are for that structure. In PET-MAD this placing takes 0.90 J/m² to part, against a median of 0.92 for all 16.", "By PET-MAD's energies of known phases, these two would react, by 0.05 eV an atom. This is their contact before any new phase has grown."]}, "run_times": ["search of a film's placings with PET-MAD (92 atoms): 121 s on 16 vCPUs (Intel Xeon).", "r²SCAN+rVV10 relaxation of a slab, 5 runs (32 to 92 atoms): 61 to 568 s each on 16 vCPUs (AMD EPYC, Intel Xeon).", "r²SCAN+rVV10 levels of a slab (92 atoms): 51 s on 16 vCPUs (AMD EPYC)."]}